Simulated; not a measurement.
{"material": "amorphous B₅₆Ge₃₈Si₆ oxide", "family": "silicate glasses and oxynitrides", "design": {"base": "B", "second": "Ge", "second_percent": 38, "third": "Si", "third_percent": 6, "fourth": null, "fourth_percent": 0, "nitrogen": 0}, "nominal_atomic_percent": {"B": 20.59, "Ge": 13.97, "O": 63.24, "Si": 2.21}, "method": "One cell of this glass, which learned potentials quenched from the melt and DFT then relaxed. One cell's values scatter about the glass's. Springs kept the hot anions from pairing. So fast a quench leaves more disorder than a real glass has, and the composition may really crystallise or unmix. VASP then calculated the cells in r²SCAN+rVV10 at one k-point, without spin. A cell counts as relaxed if no force is over 0.15 eV/Å. A learned potential proposes how the ions follow a strain or a field, and directions in which it slides are pinned. That can leave one cell's modulus a fifth too high. The moduli are Voigt's averages, an upper bound. Neighbours are counted within 1.32 times the cation's usual distance to its three nearest anions, and their means are over the cations. The mean bond length averages each kind of bond's median. The formation energy is from the elements' crystals and molecules, whose runs had their own cutoff and k-meshes, with no correction. The electrons' responses are plain r²SCAN's. The spectrum is of independent electrons on a finer mesh, with the empty bands raised by HSE06's shift. Tauc's line is fitted where α is 30,000 to 200,000 per cm, and no gap is given where it ends well below the cells' lowest transitions. The index is at 633 nm, from ε∞ in a finite field, with that spectrum's dispersion.", "check_against_measurements": {"summary": "Against measurements on dense films and bulk glasses of oxides and oxynitrides, this method's mean error, and its root-mean-square error in a change, were: density 1% low and 5% (45 cases); Young's modulus 18% low and 21% (29 cases); index 1% high and 3% (34 cases); dielectric constant κ 3% low and 37% (76 cases); Tauc gap 13% low and 23% (31 cases, and 1 with no value). Over amorphous materials of all sorts, they were 1% high and 2% for 50 bond lengths, and 1% high and 13% for 53 coordination numbers. No formation energy or thermal conductivity was compared.", "properties": {"density": {"bar": "met", "least_change_taken_as_resolved": "12%"}, "Young's modulus": {"bar": "missed, with an error in a change of 21% (23% among films), against a bar of 11% and 64% for predicting no change", "least_change_taken_as_resolved": "26%"}, "refractive index": {"bar": "missed, with an error in a change of 4.1% among films, against a bar of 3.5% and 19% for predicting no change", "least_change_taken_as_resolved": "7%"}, "dielectric constant κ": {"bar": "missed, with an error in a change of 37% (45% among films), against a bar of 15% and 90% for predicting no change", "least_change_taken_as_resolved": "57%"}, "Tauc gap": {"bar": "missed, with an error in a change of 23%, against a bar of 9% and 39% for predicting no change", "least_change_taken_as_resolved": "26%"}, "mean bond length": {"bar": "missed, with an error in a change of 2.7% among films, against a bar of 2% and 22% for predicting no change", "least_change_taken_as_resolved": "4%"}, "mean coordination number": {"bar": "missed, with an error in a change of 13% (15% among films), against a bar of 10% and 69% for predicting no change", "least_change_taken_as_resolved": "17%"}}}, "atoms_in_the_cell": {"B": 20, "Ge": 14, "O": 62, "Si": 2}, "density_g_per_cm3": 2.631, "youngs_modulus_gpa": 30.371, "mean_coordination": 3.444, "mean_bond_length_angstrom": 1.556, "formation_energy_ev_per_atom": -2.199, "static_dielectric_constant": 4.088, "refractive_index": 1.516, "tauc_gap_ev": 5.874, "bulk_modulus_gpa": 18.228, "shear_modulus_gpa": 12.424, "electronic_dielectric_constant": 2.267, "hse06_gap_between_levels_at_gamma_ev": 5.956, "failures": [], "structure_from_the_learned_potential": {"cubic_cell_side_angstrom": 11.294, "positions_angstrom": {"B": [[10.047, 6.446, 10.847], [7.874, 1.16, 4.171], [1.418, 7.285, 7.64], [9.405, 9.035, 7.35], [3.663, 11.293, 8.909], [0.483, 9.531, 8.134], [1.085, 3.225, 3.916], [5.139, 1.107, 7.461], [0.7, 5.695, 9.449], [1.913, 5.278, 2.997], [7.939, 8.075, 3.875], [3.209, 4.696, 0.957], [3.069, 7.717, 6.107], [1.669, 3.726, 10.769], [1.481, 2.754, 6.247], [3.824, 8.493, 0.777], [7.182, 0.754, 8.626], [4.873, 7.222, 10.224], [2.688, 10.287, 10.906], [9.339, 11.149, 5.968]], "Ge": [[9.184, 8.536, 1.427], [4.823, 0.929, 1.796], [7.05, 10.382, 2.539], [3.754, 7.47, 3.39], [4.305, 3.377, 6.377], [9.476, 0.431, 10.044], [7.153, 1.989, 11.045], [5.859, 5.339, 8.434], [4.896, 8.794, 7.925], [1.608, 1.642, 1.44], [7.276, 7.636, 6.566], [7.719, 5.061, 10.978], [6.062, 3.23, 3.858], [5.858, 5.64, 2.004]], "O": [[1.136, 2.024, 7.346], [7.899, 9.719, 1.154], [10.429, 9.316, 8.185], [1.49, 9.867, 0.103], [8.701, 7.885, 7.563], [10.735, 9.285, 1.767], [3.148, 0.817, 1.323], [3.303, 8.487, 2.04], [2.075, 5.066, 1.654], [4.24, 1.165, 8.51], [8.191, 11.175, 8.95], [5.416, 8.262, 9.516], [0.917, 4.425, 9.887], [0.712, 2.69, 5.124], [5.325, 10.63, 2.367], [0.964, 10.791, 7.945], [3.63, 8.226, 4.955], [5.06, 4.114, 4.991], [9.077, 9.835, 6.279], [0.99, 4.566, 3.715], [7.365, 5.04, 9.271], [6.351, 0.47, 7.588], [5.784, 1.113, 0.345], [10.281, 0.617, 6.572], [7.832, 7.268, 4.963], [4.455, 4.759, 1.478], [7.271, 9.274, 3.864], [7.368, 2.342, 4.628], [4.36, 7.361, 0.211], [8.648, 0.361, 4.923], [5.402, 6.974, 3.047], [7.572, 0.737, 2.889], [9.456, 5.213, 10.996], [6.872, 6.233, 0.693], [2.813, 11.275, 9.972], [3.91, 10.182, 8.142], [2.974, 4.104, 11.052], [3.802, 9.608, 11.288], [6.8, 4.515, 2.942], [3.835, 7.584, 7.249], [4.831, 1.702, 6.278], [4.806, 5.976, 9.69], [11.216, 6.576, 10.161], [1.129, 2.622, 0.075], [6.354, 6.233, 7.031], [8.748, 1.337, 0.055], [10.318, 10.427, 10.799], [2.592, 3.565, 6.253], [4.965, 3.97, 7.875], [1.637, 2.394, 2.991], [4.951, 2.202, 2.969], [1.32, 8.476, 8.316], [9.405, 7.563, 0.019], [0.332, 0.46, 1.501], [1.765, 7.342, 6.287], [8.727, 7.616, 2.847], [2.652, 6.162, 3.692], [6.985, 1.936, 9.301], [10.623, 1.324, 9.086], [6.233, 9.023, 6.839], [1.22, 6.079, 8.238], [7.117, 3.586, 0.386]], "Si": [[0.087, 0.861, 7.73], [0.092, 10.355, 0.728]]}}, "structure_relaxed_by_dft": {"cubic_cell_side_angstrom": 11.291, "positions_angstrom": {"B": [[10.048, 6.439, 10.829], [7.875, 1.156, 4.166], [1.425, 7.283, 7.633], [9.389, 9.038, 7.365], [3.651, 0.004, 8.912], [0.484, 9.532, 8.153], [1.082, 3.236, 3.906], [5.133, 1.111, 7.451], [0.721, 5.684, 9.439], [1.932, 5.294, 2.989], [7.931, 8.063, 3.866], [3.233, 4.692, 0.962], [3.083, 7.716, 6.112], [1.694, 3.701, 10.771], [1.466, 2.759, 6.239], [3.827, 8.501, 0.79], [7.18, 0.749, 8.62], [4.881, 7.222, 10.237], [2.68, 10.288, 10.908], [9.342, 11.145, 5.965]], "Ge": [[9.163, 8.519, 1.405], [4.814, 0.922, 1.795], [7.044, 10.373, 2.533], [3.774, 7.483, 3.398], [4.295, 3.385, 6.361], [9.468, 0.433, 10.047], [7.141, 1.993, 11.042], [5.846, 5.342, 8.429], [4.898, 8.796, 7.939], [1.6, 1.629, 1.442], [7.267, 7.642, 6.562], [7.715, 5.067, 10.97], [6.061, 3.228, 3.847], [5.873, 5.649, 2.008]], "O": [[1.134, 2.024, 7.338], [7.883, 9.713, 1.132], [10.426, 9.313, 8.188], [1.478, 9.857, 0.096], [8.672, 7.895, 7.588], [10.717, 9.264, 1.762], [3.137, 0.8, 1.322], [3.306, 8.506, 2.056], [2.095, 5.095, 1.641], [4.227, 1.166, 8.495], [8.193, 11.166, 8.945], [5.433, 8.261, 9.526], [0.971, 4.425, 9.886], [0.696, 2.701, 5.114], [5.315, 10.618, 2.367], [0.96, 10.798, 7.985], [3.664, 8.229, 4.97], [5.049, 4.12, 4.973], [9.061, 9.834, 6.288], [1.003, 4.579, 3.701], [7.357, 5.042, 9.262], [6.344, 0.469, 7.585], [5.777, 1.105, 0.343], [10.281, 0.609, 6.588], [7.837, 7.263, 4.965], [4.476, 4.752, 1.496], [7.273, 9.271, 3.864], [7.359, 2.337, 4.627], [4.36, 7.362, 0.228], [8.666, 0.372, 4.917], [5.428, 6.999, 3.042], [7.565, 0.732, 2.881], [9.455, 5.204, 10.987], [6.876, 6.249, 0.687], [2.807, 11.283, 9.981], [3.896, 10.176, 8.152], [3.002, 4.054, 11.076], [3.797, 9.613, 11.291], [6.817, 4.518, 2.947], [3.832, 7.582, 7.272], [4.829, 1.712, 6.266], [4.808, 5.974, 9.703], [11.223, 6.56, 10.151], [1.126, 2.602, 0.071], [6.335, 6.239, 7.023], [8.739, 1.339, 0.062], [10.303, 10.419, 10.801], [2.582, 3.566, 6.231], [4.938, 3.979, 7.866], [1.634, 2.395, 2.986], [4.935, 2.201, 2.97], [1.32, 8.472, 8.311], [9.396, 7.56, 11.279], [0.326, 0.443, 1.509], [1.775, 7.351, 6.279], [8.705, 7.596, 2.825], [2.685, 6.162, 3.695], [6.981, 1.936, 9.294], [10.614, 1.341, 9.097], [6.221, 9.033, 6.833], [1.241, 6.072, 8.228], [7.111, 3.592, 0.387]], "Si": [[0.085, 0.869, 7.744], [0.082, 10.338, 0.73]]}}, "run_times": ["melt and quench on the learned potential PET-MAD-S 1.6 (with VASP's single points, to correct its pressure), 6 runs (98 to 103 atoms): 5,694 to 9,894 s each on 4 vCPUs (AMD EPYC).", "r²SCAN+rVV10 relaxation in VASP, 6 runs (98 to 103 atoms): 815 to 1,873 s each on 16 vCPUs (AMD EPYC, Intel Xeon).", "r²SCAN response to a field in VASP, 4 runs (98 atoms): 1,166 to 2,004 s each on 16 vCPUs (AMD EPYC, Intel Xeon).", "r²SCAN response to a field in VASP (again, by damped steps, as the Born charges had missed their sum rule), 3 runs (98 atoms): 1,583 to 6,452 s each on 16 vCPUs (AMD EPYC, Intel Xeon).", "r²SCAN+rVV10 force constants in VASP, 4 runs (98 atoms): 1,018 to 1,600 s each on 16 vCPUs (AMD EPYC, Intel Xeon).", "r²SCAN+rVV10 elastic constants in VASP, 5 runs (98 to 103 atoms): 1,672 to 2,827 s each on 16 vCPUs (AMD EPYC, Intel Xeon).", "HSE06 levels in VASP, 4 runs (98 atoms): 107 to 285 s each on 16 vCPUs (AMD EPYC, Intel Xeon).", "r²SCAN optical spectrum in VASP, 4 runs (98 atoms): 627 to 1,222 s each on 16 vCPUs (AMD EPYC, Intel Xeon).", "r²SCAN+rVV10 elastic constants in VASP, with no result: 2,733 s on 16 vCPUs (AMD EPYC)."]}